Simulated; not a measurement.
{"reaction": "BH2(OH) → BH2 + OH", "what": "Loss of OH from hydroxyborane as a radical, in the gas", "ligands": {"OH": "hydroxo"}, "about": "Each species is calculated as one uncharged molecule in vacuum, in its lowest form found, whatever its form in a real solid, liquid or vapour. Molecules are chosen to fill series, and some have never been made.", "series": ["Loss of OH from MH2(OH) as a radical, in the gas", "Loss of X from BH2X as a radical, in the gas", "Loss of OH from B(OH)Z2 as a radical, in the gas"], "method": {"program": "The DFT code, in Gaussian basis sets, with all electrons and scalar relativity (X2C).", "structures": "Shapes, conformers and spins were searched with the learned potential OrbMol-v2. The lowest few of each spin were then relaxed in PBE0-D3(BJ), which also gave the harmonic vibrations. That used x2c-TZVPPall on C and H, and the energies' basis on other atoms.", "energies": "Single points on those structures, each with a search for lower electronic states, in x2c-TZVPPall (quadruple zeta from K on) with added diffuse functions, and with no counterpoise correction. Open shells are unrestricted, and so is a singlet where that lowers it. Each species has the spin that is lowest in ωB97M-V, which is the main method. ωB97M(2) is a double hybrid.", "CCSD(T)": "On restricted Hartree–Fock orbitals, in x2c-TZVPPall, plus MP2's change on going to x2c-QZVPPall with added diffuse functions. Hf to Hg instead have cc-pwCVTZ-PP and cc-pwCVQZ-PP, with core potentials. The valence is correlated, with any shells just under it, and the rest is frozen. It isn't extrapolated to a complete basis.", "thermal_terms": "An ideal gas at 1 bar, of rigid rotors with PBE0-D3(BJ)'s unscaled harmonic vibrations. The entropy of modes under about 100 cm⁻¹ is damped by Grimme's formula. Only one conformer counts, so entropies and free energies of floppy molecules are rough. All the methods share these terms, and the spin–orbit shift.", "charges_and_bond_orders": "Intrinsic charges and spin populations come from the DFT code's own form of intrinsic atomic orbitals, and bond orders are Wiberg–Mayer indices in similar orbitals.", "spin_orbit_coupling": "Only degenerate radicals' first-order lowering is counted, from their PBE0 orbitals, or for a free atom from the DFT code's built-in PBE atom."}, "check_against_measurements": "This reaction counts as unchecked, as the check had too few cases like it. On 36 measured main-group bond enthalpies (nearly all to H, halogens or alkyls, and none of them to Ga or In), ωB97M-V is off by a mean of 10 kJ/mol (3.1%), and passes the marks that were set beforehand.", "check_of_the_search": "Of 139 random reactions that were searched again, with 2.5 times the effort and other random starts, 0 of 263 species and 2 of 32 saddles came out over 4 kJ/mol lower. The largest fall in a barrier was 41 kJ/mol (13%). The reaction enthalpies moved by a mean of 0.1 kJ/mol (0.04%). That leaves out 1 whose repeat hadn't ended.", "products_less_reactants": {"enthalpy_at_298_K_kJ_per_mol": {"ωB97M-V": 638.4, "PBE0-D3(BJ)": 621.0, "r²SCAN-D4": 612.7, "ωB97M(2)": 636.8, "CCSD(T)": 630.1}, "agreement": "The 5 values agree on its sign. They span 26 kJ/mol, or 4% of ωB97M-V's.", "its_parts_kJ_per_mol": {"ωB97M-V electronic energy": 663.2, "spin–orbit shift": -0.8, "PBE0-D3(BJ) zero-point energy": -32.8, "heating to 298 K": 8.8}, "PBE0-D3(BJ)_entropy_at_298_K_J_per_mol_K": 147, "ωB97M-V_Gibbs_energy_at_1_bar_kJ_per_mol": {"298 K": 595, "500 K": 564, "700 K": 532}, "D3(BJ)_dispersion's_part_of_PBE0's_value_kJ_per_mol": 1.6}, "the_broken_bond_in_PBE0-D3(BJ)": {"ligand": "OH", "distances_Å": {"B–O": 1.348}, "bond_order": 1.3, "relaxed_force_constant_N_per_m": 685, "ligand's_intrinsic_charge_e": -0.17, "ligand's_Bader_charge_e": -0.78, "electronic_energy_to_part_the_unrelaxed_fragments_kJ_per_mol": 647, "their_relaxation_afterwards_kJ_per_mol": {"the rest": -2, "the ligand": 0}}, "ceilings_on_the_rate": {"method": "A rough ceiling, as no path was searched: the equilibrium constant, times the rate at which the two products would rejoin if every collision of hard spheres 5 Å across did so, and at most kT/h. A barrier to rejoining, a change of spin or the need to line up makes the real rate lower, perhaps by powers of ten. It's the forward rate alone, in the high-pressure limit, so a small molecule at a reactor's pressure can be far slower, and a surface far faster. The rates aren't checked against measurements, and an error of 10 kJ/mol changes one 8-fold at 300 °C. The methods share their entropies, whose error can be tenfold too, and isn't in the spread.", "200 °C": {"log10_of_the_rate_per_s": {"ωB97M-V": -52.5, "PBE0-D3(BJ)": -50.6, "r²SCAN-D4": -49.7, "ωB97M(2)": -52.4, "CCSD(T)": -51.6}, "spread_across_methods_in_powers_of_ten": 2.8, "in_ωB97M-V": {"set_by": "the products' parting", "ΔH_kJ_per_mol": 641, "log10_of_the_prefactor_of_exp(−ΔH/RT)_per_s": 18.2}}, "300 °C": {"log10_of_the_rate_per_s": {"ωB97M-V": -40.2, "PBE0-D3(BJ)": -38.6, "r²SCAN-D4": -37.9, "ωB97M(2)": -40.1, "CCSD(T)": -39.5}, "spread_across_methods_in_powers_of_ten": 2.3, "in_ωB97M-V": {"set_by": "the products' parting", "ΔH_kJ_per_mol": 642, "log10_of_the_prefactor_of_exp(−ΔH/RT)_per_s": 18.3}}, "400 °C": {"log10_of_the_rate_per_s": {"ωB97M-V": -31.6, "PBE0-D3(BJ)": -30.2, "r²SCAN-D4": -29.6, "ωB97M(2)": -31.4, "CCSD(T)": -30.9}, "spread_across_methods_in_powers_of_ten": 2.0, "in_ωB97M-V": {"set_by": "the products' parting", "ΔH_kJ_per_mol": 643, "log10_of_the_prefactor_of_exp(−ΔH/RT)_per_s": 18.3}}}, "species": [{"species": "BH2(OH)", "name": "hydroxyborane", "formula": "H3BO", "spin": "singlet", "starts_relaxed": {"by the learned potential": 24, "by DFT, until clearly higher": 3}, "in_PBE0-D3(BJ)": {"bonds_to_the_centre": [{"ligand": "H", "count": 2, "distances_Å": {"B–H": 1.195}, "bond_order": 0.97, "relaxed_force_constant_N_per_m": 376, "ligand's_intrinsic_charge_e": 0.01}, {"ligand": "OH", "count": 1, "distances_Å": {"B–O": 1.348}, "bond_order": 1.3, "relaxed_force_constant_N_per_m": 685, "ligand's_intrinsic_charge_e": -0.17}], "angles_degrees": {"H–B–H": [123], "H–B–O": [117, 121]}, "centre's_charge_e": {"intrinsic": 0.18, "Bader": 2.06}, "dipole_moment_D": 1.53, "highest_filled_level_eV": -8.88, "orbital_gap_eV": 8.33, "zero_point_energy_kJ_per_mol": 93.1, "entropy_at_298_K_J_per_mol_K": 230, "strongest_harmonic_infrared_bands_[cm⁻¹,km/mol]": [[782, 83], [1178, 116], [1383, 150], [2555, 102], [2657, 172]], "atoms_Å": "B 0.000 0.000 0.000; H 0.407 -1.119 -0.105; H -0.412 0.630 -0.935; O 0.020 0.541 1.235; H -0.316 1.438 1.266"}}, {"species": "BH2", "name": "boron dihydride", "formula": "H2B", "spin": "doublet", "⟨S²⟩_in_ωB97M-V": 0.751, "starts_relaxed": {"by the learned potential": 8, "by DFT, until clearly higher": 3}, "in_PBE0-D3(BJ)": {"bonds_to_the_centre": [{"ligand": "H", "count": 2, "distances_Å": {"B–H": 1.191}, "bond_order": 1.0, "relaxed_force_constant_N_per_m": 385, "ligand's_intrinsic_charge_e": 0.03}], "angles_degrees": {"H–B–H": [129]}, "centre's_charge_e": {"intrinsic": -0.07, "Bader": 1.27}, "centre's_intrinsic_spin_population": 1.02, "dipole_moment_D": 0.5, "highest_filled_level_eV": -6.16, "orbital_gap_eV": 3.82, "zero_point_energy_kJ_per_mol": 37.8, "entropy_at_298_K_J_per_mol_K": 194, "strongest_harmonic_infrared_bands_[cm⁻¹,km/mol]": [[978, 8], [2583, 14], [2755, 93]], "atoms_Å": "B 0.000 0.000 0.000; H -1.164 -0.142 0.206; H 0.718 -0.601 -0.736"}}, {"species": "OH", "name": "hydroxyl radical", "formula": "HO", "smiles": "[OH]", "spin": "doublet", "⟨S²⟩_in_ωB97M-V": 0.753}], "run_times": ["search over shapes, conformers and spins, with the learned potential OrbMol-v2, 3 runs (2 to 5 atoms): 11 to 17 s each on 4 vCPUs (AMD EPYC, Intel Xeon).", "PBE0-D3(BJ) relaxations and vibrations, in the DFT code, 3 runs (2 to 5 atoms): 5 to 34 s each on 4 vCPUs (AMD EPYC).", "single points in four functionals, with PBE0's charges and bond orders, in the DFT code, 3 runs (2 to 5 atoms): 8 to 25 s each on 4 vCPUs (AMD EPYC).", "CCSD(T) in a triple-zeta basis, and MP2 in a quadruple-zeta one, in the DFT code, 3 runs (2 to 5 atoms): 3 to 9 s each on 4 vCPUs (AMD EPYC).", "PBE0-D3(BJ) single points of the two unrelaxed fragments, in the DFT code (3 atoms): 5 s on 4 vCPUs (AMD EPYC)."]}